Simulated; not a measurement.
{"material": "Mg on GaN(000-1)", "family": "contacts to nitride semiconductors", "design": {"semiconductor": "GaN", "face": "(000-1)", "contact": "Mg"}, "name": "Mg on GaN(000-1)", "semiconductor": "GaN", "semiconductor_face": "(000-1)", "contact": "Mg", "contact_structure": "hcp", "contact_space_group": "P6_3/mmc", "spin": "none, so any magnetic order is left out", "terminating_element": null, "segregated_element": null, "method": "Periodic cells of alternating semiconductor and contact, each with two interfaces and its own orientation of the contact, which takes the strain. The learned potential PET-MAD chose each cell's endings and arrangement. Our DFT code then relaxed all but the semiconductor's middle in r²SCAN (PAW, 480 eV). A barrier joins r²SCAN's Fermi level to the bulk's HSE06 band edges through the electrostatic potential in that middle, with spin–orbit coupling in the valence edge. It is the named face's, and the interface energy is the mean of that face's and the opposite one's. The interface energy is against the bulk semiconductor and the strained contact, whose strain energy is the learned potential's, at the chemical potentials given, which are in the middle of any range that is left free, and against the pure element for any added atoms. That with no reservoir has each cell at the potentials that favour it least, of those that the two crystals allow. A relaxation has settled once its forces are under 0.12 eV/Å and the next step promises under 0.03 eV, or once they are under 0.35 eV/Å and two steps have gained under 0.03 eV.", "check_against_measurements": {"summary": "This method failed its comparison with measurements on such contacts. Against published electron barriers of 13 contacts on GaN and AlN, it was 1.16 eV off (root mean square), though studies of n-type and p-type layers differ by more than that among themselves. Within one study, the difference between two contacts was 1.00 eV off, which is worse than the 0.42 eV of predicting none. AlGaN₂, BN, most compounds and interface energies are unchecked. That comparison came before the search was made to favour stoichiometric faces, and a rerun of most of its cases was still worse than predicting none. The calculated gaps of GaN and AlN are 3.15 and 5.61 eV, against a measured 3.43 (Liu et al., MRS Proceedings) and 6.02 (Physical Review B 82, 075208, 2010). So these values are this method's, and aren't known to be a real contact's.", "properties": {}}, "notes": ["on this polar face the barrier is rough, as the potential's slope in the semiconductor's middle is followed in a straight line to the face", "every interface is clean and at 0 K; the search lets the outer 3 to 4 Å of each crystal mix, which for a reactive metal can take up most or all of the contact, as that may be only 11 Å thick", "the search is short and can miss the lowest arrangement, and the barriers have no image lowering or band bending", "the k-mesh is shifted to leave out the zone's centre, so states at a band's very edge aren't sampled; a negative barrier means that the Fermi level lies in the band, and its size is rough", "VASP supplied the band edges' small steps from the k-mesh to the true extrema, and the spin–orbit shift", "in choosing the cells, any more or less N than a stoichiometric face has was priced at whichever end of the semiconductor's range of chemical potentials favours it least", "the search could add or remove outer atoms, so the element that meets the contact needn't be the one that usually ends this face"], "caution": "Some of these results are doubtful; see the notes after them.", "electron_barrier_eV": 1.94, "hole_barrier_eV": 1.22, "hse06_band_gap_eV": 3.15, "interface_energy_J_per_m2": -1.03, "interface_energy_with_no_reservoir_J_per_m2": -0.04, "values_are": "means over the cells", "cells_without_a_result": 0, "barrier_standard_error_eV": 0.27, "barrier_standard_error_is": "from the 0.27 eV by which such a contact's cells usually scatter", "chemical_potentials_against_the_elements_eV": {"Ga": -0.65, "N": -0.65, "Mg": 0.0}, "cells": [{"contact_face": "(0001)", "contact_strains_percent": [0.2, 0.2], "area_angstrom2": 26.4, "formula": "Ga24Mg18N29", "electron_barrier_eV": 1.94, "hole_barrier_eV": 1.22, "interface_energy_J_per_m2": -1.03, "rough_electron_barrier_at_the_opposite_face_eV": 1.31, "depth_of_the_deepest_atom_whose_bonding_differs_from_the_bulks_angstrom": 5.5, "k_mesh": [6, 6, 1], "largest_force_eV_per_angstrom": 0.075, "relaxation_settled": true, "thickest_mixed_layer_angstrom": 3.6, "contact_atoms": 18, "contact_atoms_over_3.6_angstrom_from_the_semiconductors": 3, "structure_from_the_learned_potential": {"lattice_angstrom": [[4.783, 2.761, 0.0], [-4.783, 2.761, 0.0], [3.253, -1.871, 36.117]], "species": ["N", "Mg", "Mg", "Mg", "N", "N", "N", "Mg", "Mg", "Mg", "Ga", "N", "N", "N", "Ga", "Ga", "Ga", "Ga", "Ga", "N", "N", "N", "Ga", "Ga", "Ga", "N", "N", "N", "Ga", "Ga", "Ga", "N", "N", "N", "Ga", "Ga", "Ga", "N", "N", "N", "Ga", "Ga", "Ga", "N", "N", "N", "Ga", "Ga", "Ga", "N", "N", "N", "Ga", "Ga", "Ga", "N", "N", "N", "Mg", "Mg", "Mg", "N", "Mg", "Mg", "Mg", "Mg", "Mg", "Mg", "Mg", "Mg", "Mg"], "cartesian_positions_angstrom": [[0.005, 5.52, -14.601], [0.007, 3.846, -13.07], [-1.444, 6.357, -13.07], [1.458, 6.357, -13.07], [1.602, 2.76, -12.192], [3.196, 5.52, -12.192], [0.008, 5.52, -11.654], [-1.706, 4.53, -11.02], [1.72, 4.531, -11.018], [0.008, 1.976, -11.022], [0.001, 5.524, -9.013], [1.635, 4.58, -8.964], [-1.634, 4.581, -8.963], [-0.001, 1.889, -8.967], [3.188, 5.524, -8.203], [-3.19, 5.523, -8.202], [-1.593, 2.761, -5.715], [-0.002, -0.002, -5.162], [1.594, 2.76, -5.715], [-3.18, 3.687, -4.887], [3.177, 3.684, -4.887], [-0.0, 3.669, -4.886], [-3.188, 3.682, -2.917], [3.188, 3.682, -2.917], [0.0, 3.682, -2.917], [-1.594, 2.761, -2.277], [0.0, 0.0, -2.277], [1.594, 2.761, -2.277], [-1.594, 2.761, -0.32], [0.0, 0.0, -0.32], [1.594, 2.761, -0.32], [-3.188, 3.682, 0.32], [3.188, 3.682, 0.32], [0.0, 3.682, 0.32], [-3.188, 3.682, 2.277], [3.188, 3.682, 2.277], [0.0, 3.682, 2.277], [-1.594, 2.761, 2.917], [0.0, 0.0, 2.917], [1.594, 2.761, 2.917], [-1.593, 2.764, 4.873], [0.001, 0.003, 4.873], [1.595, 2.764, 4.873], [-3.188, 3.684, 5.505], [3.188, 3.684, 5.505], [0.0, 3.684, 5.505], [-1.595, 0.924, 7.463], [0.001, 3.686, 7.464], [-3.188, 3.685, 7.464], [-0.002, 0.004, 8.092], [-1.594, 2.765, 8.092], [1.594, 2.764, 8.092], [-0.003, 0.008, 10.048], [-1.589, 2.769, 10.049], [1.596, 2.762, 10.049], [0.002, 3.689, 10.686], [-3.188, 3.685, 10.685], [-1.596, 0.927, 10.688], [0.066, 3.737, 12.699], [-3.187, 3.626, 12.7], [-1.656, 0.976, 12.703], [-3.187, 1.861, 13.825], [-1.661, 2.741, 15.079], [-4.698, 2.733, 15.092], [1.596, 2.862, 15.08], [1.656, 0.909, 17.758], [-1.521, 0.895, 17.582], [0.056, 3.659, 17.757], [-1.531, 2.613, 20.299], [-0.036, 0.029, 20.293], [1.759, 2.795, 20.297]]}, "structure_relaxed_in_r2scan": {"lattice_angstrom": [[4.783, 2.761, 0.0], [-4.783, 2.761, 0.0], [3.257, -1.87, 36.124]], "species": ["N", "Mg", "Mg", "Mg", "N", "N", "N", "Mg", "Mg", "Mg", "Ga", "N", "N", "N", "Ga", "Ga", "Ga", "Ga", "Ga", "N", "N", "N", "Ga", "Ga", "Ga", "N", "N", "N", "Ga", "Ga", "Ga", "N", "N", "N", "Ga", "Ga", "Ga", "N", "N", "N", "Ga", "Ga", "Ga", "N", "N", "N", "Ga", "Ga", "Ga", "N", "N", "N", "Ga", "Ga", "Ga", "N", "N", "N", "Mg", "Mg", "Mg", "N", "Mg", "Mg", "Mg", "Mg", "Mg", "Mg", "Mg", "Mg", "Mg"], "cartesian_positions_angstrom": [[0.006, 5.524, -14.6], [0.005, 3.848, -13.043], [-1.441, 6.355, -13.037], [1.452, 6.356, -13.042], [1.599, 2.758, -12.191], [3.193, 5.519, -12.19], [0.004, 5.519, -11.692], [-1.692, 4.539, -10.999], [1.7, 4.54, -10.998], [0.005, 1.956, -10.999], [0.001, 5.521, -8.907], [1.634, 4.579, -8.944], [-1.632, 4.579, -8.945], [0.001, 1.884, -8.946], [3.19, 5.522, -8.184], [-3.188, 5.522, -8.184], [-1.594, 2.761, -5.7], [0.0, -0.0, -5.168], [1.594, 2.761, -5.7], [-3.174, 3.689, -4.886], [3.175, 3.689, -4.886], [0.0, 3.666, -4.886], [-3.188, 3.682, -2.917], [3.188, 3.682, -2.917], [0.0, 3.682, -2.917], [-1.594, 2.761, -2.277], [0.0, 0.0, -2.277], [1.594, 2.761, -2.277], [-1.594, 2.761, -0.32], [0.0, 0.0, -0.32], [1.594, 2.761, -0.32], [-3.188, 3.682, 0.32], [3.188, 3.682, 0.32], [0.0, 3.682, 0.32], [-3.188, 3.682, 2.277], [3.188, 3.682, 2.277], [0.0, 3.682, 2.277], [-1.594, 2.761, 2.917], [0.0, 0.0, 2.917], [1.594, 2.761, 2.917], [-1.594, 2.762, 4.872], [-0.0, 0.001, 4.872], [1.594, 2.762, 4.872], [-3.188, 3.683, 5.504], [3.188, 3.683, 5.504], [0.0, 3.683, 5.504], [-1.595, 0.922, 7.46], [0.0, 3.684, 7.46], [-3.189, 3.683, 7.46], [-0.001, 0.002, 8.091], [-1.594, 2.764, 8.09], [1.594, 2.762, 8.09], [-0.004, 0.005, 10.048], [-1.591, 2.766, 10.046], [1.594, 2.759, 10.046], [0.002, 3.685, 10.691], [-3.188, 3.682, 10.691], [-1.598, 0.924, 10.69], [0.076, 3.732, 12.691], [-3.195, 3.608, 12.692], [-1.66, 0.977, 12.69], [-3.186, 1.848, 13.818], [-1.679, 2.721, 15.103], [-4.679, 2.726, 15.107], [1.601, 2.867, 15.107], [1.649, 0.903, 17.78], [-1.52, 0.888, 17.579], [0.051, 3.662, 17.783], [-1.522, 2.603, 20.3], [-0.046, 0.042, 20.294], [1.783, 2.8, 20.305]]}}], "notes_on_the_results": {"notes": ["in cell 1 the two interfaces together hold much more N than the semiconductor's formula gives, as the search could add and remove atoms; a real contact with less N to draw on could have another barrier", "in its cell the two crystals have mixed, so the interface isn't abrupt: the barrier there is that of the mixed layer found, and not of the contact's own crystal and face, and the interface energy includes the heat of that reaction, as far as this thin cell and short search let it go", "the search could add or remove atoms at the chemical potentials given, as if from a reservoir, and the interface energy includes what that gained; had the two crystals been their only source, with pure elements left over, the same cells would give −0.04 J/m², or less if those elements reacted in turn"]}, "run_times": ["structure search with the learned potential PET-MAD, 2 runs (71 to 161 atoms): 552 to 637 s each on 16 vCPUs (AMD EPYC).", "r²SCAN relaxation in our DFT code (71 atoms): 74 s on 16 vCPUs (AMD EPYC).", "r²SCAN single point in our DFT code (71 atoms): 156 s on 16 vCPUs (AMD EPYC)."]}